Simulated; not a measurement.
{"property": "core-level binding energies and their shifts (XPS)", "surface": "bare Al(111)", "species": "C4F6 (hexafluorobutadiene), adsorbed whole. 2 of its C are each bonded to 1 Al of the surface.", "structure_from": "r²SCAN+rVV10 in our DFT code relaxed it, after a search with a learned potential. It's the lowest structure found in which the adsorbate stays whole, but the search also met a lower product of a reaction. In that functional it lies at -1.12 eV from the clean slab and the free adsorbate.", "series": ["Core levels after adsorption of the fluorocarbons on bare Al(111), changing the carbon frame", "Core levels after adsorption of C4F6 on the close-packed faces of bare metals, changing the metal"], "slab": "The slab was cut from the bulk crystal, with 4 atomic layers. The lowest 2 are held at the bulk's places. Here its cell has 64 Al, 6 F and 4 C in all, on 1.10 nm², which makes 0.91 of the added species per nm².", "definition": "A binding energy is the energy that takes one electron out of that atom's core shell, with the other electrons relaxed and the nuclei held, as in the main line of an X-ray photoelectron spectrum (XPS). It counts from the Fermi level. For a shift from a gas, the clean face's work function is added. A shift is this line less the other, so that a positive one is a higher binding energy. Its initial-state part is the change in the depth of the shell's Kohn–Sham level without a hole, and its final-state part is the rest, which is negative where the hole is better screened. Satellites, multiplets and vibrations are left out.", "method": "Plane-wave PAW DFT in VASP 6.6.1, in r²SCAN, RPBE and PBEsol, all on that one structure, with a cutoff of 450 eV, real-space projectors, Gaussian smearing of 0.15 eV, a Γ-centred 3×3 mesh, and the Coulomb kernel cut off across the vacuum. The PAW files are Al_GW, F and C. Each energy is the difference of two self-consistent total energies, with and without the hole (ΔSCF). The hole is spherical and has no spin, and the rest of the core is frozen. The runs have no spin. The electron goes to the Fermi level. Our own classical correction, for a charge and its mirror image with the calculated dipole, takes out the repulsion of the hole's periodic images. Charges are Bader's, from critic2, and count the hole's own. They're only a rough guide to a shift, since a hole makes its atom's basin swell, and the border between two atoms of one element moves easily. So a species' gain of Bader electrons overstates what the hole draws from the slab, most of all where its atom is bonded to the surface. A bond here is a distance within about 0.4 Å of the sum of two covalent radii.", "scale": "The calculation gives only differences, so each functional is made to match one measured line of each element, which no shift depends on: C 1s at 290.84 eV in CH4 gas (as given by Wang and Chong, 2025); F 1s at 694.31 eV in HF gas (as given by Beach, 1985); Al 2p3/2 at 72.7 eV from the Fermi level in aluminium (as given by Preobrajenski et al., 2021).", "known_errors": "Our lab check was on faces of metals, clean and with atoms or small molecules. r²SCAN missed 19 measured shifts of the substrate's own top atoms by 0.07 eV on average, or 20% of their mean size (RPBE by 0.06 eV and PBEsol by 0.06 eV), and by 0.1 at most, and had the right sign in 15 of the 15 of 0.2 eV or more. It missed 34 binding energies by 0.20 eV on average, or 0.05% (RPBE by 0.26 eV and PBEsol by 0.27 eV), and by 0.7 at most. In a change of those from one species or surface to another it missed by 0.29 eV, or 23% of the changes' mean size. That met our own marks. It had no case like this one, with such a species on this sort of substrate, so these values' errors may be larger. On the molecules by which we chose the PAW files, r²SCAN's shifts differed on average from those of all-electron PySCF, whose whole core relaxes, by 0.05 eV for C (1%; 10 molecules; 0.03 eV in the final-state part alone), 0.03 eV for F (3%; 8 molecules; 0.01 eV in the final-state part alone) and 0.15 eV for Al (6%; 6 molecules; 0.09 eV in the final-state part alone). In tests on Al, Cu or Ru, a line moved by 0.02 eV on average and 0.07 at most with the holes twice as far apart, at the same coverage (6 holes, in PBEsol); by 0.01 eV on average and 0.02 at most with a finer k-mesh (6 holes, in PBEsol); by 0.04 eV on average and 0.14 at most with a cutoff of 600 eV and exact projectors (6 holes, in r²SCAN). At the top of a tall species the holes' distance moved one by 0.11 eV. No thicker slab of a metal was tested. No shift of a surface species from a free molecule was checked against measurements, and such a one also has the error of the face's vacuum level. The lines are for this coverage, and include the field of the species in the other cells. In three PBEsol tests outside metals, a quarter of the coverage moved a line by 0.14 to 0.37 eV, or 14 to 27% of the species' change to the vacuum level. A line also depends on its structure: bonds 0.02 Å shorter moved one molecule's Hf 4f by 0.22 eV.", "substrate": {"about": "Its own lines are of a hole in a supercell of 64 atoms of the bulk crystal, at the slab's calculated lattice. The scales' crystals have lattices of their own, so even a pure metal's line can differ a little from the one that sets its scale.", "binding_energy_eV": {"Al 2p3/2": {"r²SCAN": 72.65, "RPBE": 72.64, "PBEsol": 72.64}}, "clean_face's_work_function_eV": {"r²SCAN": 4.07, "RPBE": 3.97, "PBEsol": 4.1}, "work_function_with_the_species_in_r²SCAN_eV": 5.11}, "lines": [{"line": "C 1s", "atom": "C1", "which_is": "C in C4F6, bonded to 2 F and C, and to Al of the surface", "atoms_like_it_with_itself": 2, "bond_lengths_ang": {"F": [1.38, 1.39], "C": [1.5], "surface Al": [2.1]}, "height_over_the_clean_face's_outermost_heavy_atom_ang": 2.4, "binding_energy_eV": {"r²SCAN": 287.7, "RPBE": 287.58, "PBEsol": 287.75}, "shifts": [{"from": "free C4F6's C bonded to 2 F and C", "eV": {"r²SCAN": -4.32, "RPBE": -4.17, "PBEsol": -4.11}, "initial-state_part_in_r²SCAN_eV": -1.83, "final-state_part_in_r²SCAN_eV": -2.49}], "in_r²SCAN": {"bader_charge_without_and_with_the_hole_e": [0.65, 0.04], "species'_gain_of_bader_electrons_with_the_hole": 0.51, "correction_for_the_hole's_images_already_included_eV": -0.03}}, {"line": "F 1s", "atom": "F2", "which_is": "F in C4F6, bonded to C", "atoms_like_it_with_itself": 4, "bond_lengths_ang": {"C": [1.38]}, "height_over_the_clean_face's_outermost_heavy_atom_ang": 2.9, "binding_energy_eV": {"r²SCAN": 685.84, "RPBE": 685.8, "PBEsol": 685.92}, "shifts": [{"from": "free C4F6's F bonded to C (the mean of 4 such atoms, at 694.78 eV in r²SCAN)", "eV": {"r²SCAN": -4.87, "RPBE": -4.8, "PBEsol": -4.74}, "initial-state_part_in_r²SCAN_eV": -2.27, "final-state_part_in_r²SCAN_eV": -2.6}], "in_r²SCAN": {"bader_charge_without_and_with_the_hole_e": [-0.67, 0.02], "species'_gain_of_bader_electrons_with_the_hole": 0.45, "range_of_the_like_atoms'_initial-state_shifts_from_this_one_eV": [0.0, 0.18], "correction_for_the_hole's_images_already_included_eV": -0.06}}, {"line": "F 1s", "atom": "F3", "which_is": "F in C4F6, bonded to C", "atoms_like_it_with_itself": 2, "bond_lengths_ang": {"C": [1.34]}, "height_over_the_clean_face's_outermost_heavy_atom_ang": 3.6, "binding_energy_eV": {"r²SCAN": 686.85, "RPBE": 686.81, "PBEsol": 686.89}, "shifts": [{"from": "free C4F6's F bonded to C (the mean of 2 such atoms, at 693.71 eV in r²SCAN)", "eV": {"r²SCAN": -2.79, "RPBE": -2.74, "PBEsol": -2.71}, "initial-state_part_in_r²SCAN_eV": -0.67, "final-state_part_in_r²SCAN_eV": -2.12}], "in_r²SCAN": {"bader_charge_without_and_with_the_hole_e": [-0.65, 0.03], "species'_gain_of_bader_electrons_with_the_hole": 0.5, "correction_for_the_hole's_images_already_included_eV": -0.1}}, {"line": "C 1s", "atom": "C4", "which_is": "C in C4F6, bonded to F and 2 C", "atoms_like_it_with_itself": 2, "bond_lengths_ang": {"F": [1.34], "C": [1.34, 1.5]}, "height_over_the_clean_face's_outermost_heavy_atom_ang": 3.0, "binding_energy_eV": {"r²SCAN": 286.28, "RPBE": 286.17, "PBEsol": 286.34}, "shifts": [{"from": "free C4F6's C bonded to 2 C and F", "eV": {"r²SCAN": -3.82, "RPBE": -3.72, "PBEsol": -3.66}, "initial-state_part_in_r²SCAN_eV": -0.98, "final-state_part_in_r²SCAN_eV": -2.84}], "in_r²SCAN": {"bader_charge_without_and_with_the_hole_e": [0.56, -0.52], "species'_gain_of_bader_electrons_with_the_hole": 0.63, "correction_for_the_hole's_images_already_included_eV": -0.03}}, {"line": "Al 2p3/2", "atom": "Al5", "which_is": "surface Al bonded to 9 Al, and to C of the species", "atoms_like_it_with_itself": 1, "bond_lengths_ang": {"Al": "2.83 to 3.01", "species C": [2.1]}, "height_over_the_clean_face's_outermost_heavy_atom_ang": 0.3, "binding_energy_eV": {"r²SCAN": 72.54, "RPBE": 72.59, "PBEsol": 72.59}, "shifts": [{"from": "the substrate's own line", "eV": {"r²SCAN": -0.11, "RPBE": -0.06, "PBEsol": -0.06}, "initial-state_part_in_r²SCAN_eV": -0.18, "final-state_part_in_r²SCAN_eV": 0.07}], "in_r²SCAN": {"bader_charge_without_and_with_the_hole_e": [0.75, -0.6], "correction_for_the_hole's_images_already_included_eV": 0.0}}, {"line": "Al 2p3/2", "atom": "Al6", "which_is": "surface Al bonded to 8 Al, and to C of the species", "atoms_like_it_with_itself": 1, "bond_lengths_ang": {"Al": "2.83 to 3.01", "species C": [2.1]}, "height_over_the_clean_face's_outermost_heavy_atom_ang": 0.3, "binding_energy_eV": {"r²SCAN": 72.54, "RPBE": 72.59, "PBEsol": 72.59}, "shifts": [{"from": "the substrate's own line", "eV": {"r²SCAN": -0.11, "RPBE": -0.06, "PBEsol": -0.05}, "initial-state_part_in_r²SCAN_eV": -0.18, "final-state_part_in_r²SCAN_eV": 0.07}], "in_r²SCAN": {"bader_charge_without_and_with_the_hole_e": [0.76, -0.6], "correction_for_the_hole's_images_already_included_eV": 0.0}}], "agreement_of_the_functionals": {"shifts_whose_sign_they_agree_on": 4, "shifts_whose_sign_they_disagree_on": 0, "other_shifts_within_0.1_eV_of_zero_in_one_or_more": 2, "their_mean_span": "0.12 eV, or 4% of the shifts' mean size"}, "clean_face's_top_atoms'_binding_energies_in_r²SCAN_eV": ["Al bonded to 9 Al, 0.0 Å deep: 72.58", "Al bonded to 12 Al, 2.3 Å deep: 72.63"], "structure": {"about": "In Å, with z along the outward normal. The atoms with lines are numbered, and the rest of the species and the slab's nearest atoms follow.", "cell_ang": [[11.281, 0.0, 0.0], [-5.641, 9.77, 0.0], [0.0, 0.0, 21.0]], "atoms": ["C1 0.00 0.00 0.00", "F2 2.91 -1.28 0.53", "F3 0.28 2.04 1.23", "C4 0.90 0.99 0.67", "Al5 0.15 -0.04 -2.09", "Al6 3.01 -0.04 -2.08", "F 4.44 0.30 0.39", "C 3.14 -0.01 0.01", "C 2.24 0.99 0.68", "F 2.87 2.03 1.24", "F -1.30 0.34 0.34", "F 0.19 -1.26 0.53", "Al 5.83 -0.03 -2.36", "Al -1.25 -2.48 -2.38", "Al 4.42 -2.48 -2.37", "Al -2.67 -0.03 -2.38", "Al 4.40 2.43 -2.37", "Al 1.58 -2.49 -2.38", "Al -1.25 2.44 -2.38", "Al 1.58 2.44 -2.38", "Al 1.58 0.75 -4.60", "Al 4.38 0.77 -4.64", "Al 0.18 -1.63 -4.65", "Al -1.22 0.77 -4.65", "Al 3.00 -1.64 -4.65"]}, "run_times": ["the ground state of a slab in VASP, in PBEsol and then RPBE and then r²SCAN (74 atoms): 592 s on 16 vCPUs (AMD EPYC).", "a core hole of a slab in VASP, in PBEsol and then RPBE and then r²SCAN, 6 runs (74 atoms): 368 to 662 s each on 16 vCPUs (AMD EPYC, Intel Xeon)."]}